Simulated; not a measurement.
{"formula": "CaWO4", "space_group": "I4_1/a", "property": "point defect", "of": {"defect": "interstitial H"}, "method": {"name": "r²SCAN supercell at one k-point, searched from several starting structures in PBEsol, corrected for its size, and set against HSE06's band edges", "program": "VASP 6.6.1, with our DFT code for the band edges and the permittivity, and pydefect 0.10.1 for the correction", "known_error": "Hydrogen's levels were 0.07 eV from measured ones on average in eight semiconductors, though in wide gaps it came out deep where a shallow state is also seen; formation energies were 0.5 eV off for Schottky and Frenkel pairs, nearly all in halides, and a like calculation of neutral oxygen vacancies was 0.8 eV off."}, "notes": ["Charges from +1 to −1 were calculated, in a supercell of 60 atoms whose images lie 10.0 Å apart. There, at one mean-value k-point, away from Γ, VASP relaxed twelve defect structures with PBEsol, and then, with r²SCAN, the best at each charge that the defect held. A relaxation stops, often at its first step in the second functional, once it is predicted to gain under 4 meV more in the first or 8 meV in the second, and that gain is counted. One that runs out of steps may have up to 50 meV left. The size correction (after Kumagai and Oba) uses a static permittivity of 9.3 to 10.9 by axis.", "Only its likeliest places were calculated, so a lower one may have been missed. Only the nearest neighbours are listed, so longer bonds may be left out. In such a compound of W, HSE06's gap may be too wide as well as too narrow, and the levels' depths err with it. The edges' error also passes into the formation energies of charged states, and of those with a shallow or localised carrier.", "The remaining notes are on the crystal's structure and ground state.", "In a wide-gap oxide of Ti, V, Nb, Ta, Mo or W, the gap in r²SCAN is typically 0 to 15% below the measured edge of absorption, by our tests."], "caution": "Some of these results are doubtful; see the notes after them.", "values": {"host_band_gap_eV": 5.68, "stable_charges": [1, -1], "further_charges_may_be_stable": true, "transition_levels": [{"charges": "+1/-1", "above_valence_band_eV": 4.18, "below_conduction_band_eV": 1.5}], "formation_energy_with_fermi_level_at_valence_band_top_eV": {"+1": -1.8, "0": 2.42, "-1": 6.57}, "formation_energy_with_fermi_level_in_mid_gap_eV": 1.04, "growth_for_these_energies": {"favours_the_defect": "most", "chemical_potentials_from_elements_at_0_K_eV": {"H": -0.71}, "in_equilibrium_with": ["H₂ gas at 1000 K and 1 bar"]}, "capture_of_a_carrier": {"charge_before": -1, "captures": "hole", "zero_phonon_line_eV": 4.14, "relaxation_energy_eV": 2.38, "mean_phonon_energy_meV": null, "huang_rhys_factor": null, "classical_barrier_to_nonradiative_capture_eV": null, "emission_peak_if_radiative_eV": 1.76, "emission_width_at_300_K_eV": 0.98}}, "structure": {"origin_choice": 2, "cell": {"a": 5.243, "c": 11.341}, "sites": [["Ca", "4a", 0, 0.25, 0.125], ["W", "4b", 0, 0.25, 0.625], ["O", "16f", 0.1535, 0.0087, 0.711]], "relaxed_in": "r²SCAN", "starting_structure": "a calculated one from the Materials Project"}, "ground_state": {"method": "r²SCAN", "program": "our DFT code", "energy_above_hull_meV_per_atom": 0, "magnetic_order": "none"}, "notes_on_the_results": {"notes": ["Aligned by the mean electrostatic potential, HSE06's valence-band top lies 0.70 eV below r²SCAN's, and its conduction-band bottom 0.45 eV above r²SCAN's, whose gap is 4.53 eV with the supercell's settings. These values leave out spin–orbit coupling, which narrows the ground state's gap by 0.04 eV. Unless it is said below, a deep level stays put while those edges move, so its depth changes by that edge's shift.", "The level (+1/−1) takes more than one electron at once, but there the charge 0 lies 0.04 eV higher, so near that a negative U isn't shown.", "At a charge of +1, it has 1 O at 1.03 Å. At a charge of −1, it has 1 W at 1.69 Å.", "At a charge of −1 the defect can capture a hole from the valence-band top, which frees 4.14 eV. The atoms then rearrange, by 7.1 amu^½ Å in mass-weighted distance, and give 2.38 eV to phonons, so the emission peaks at 1.76 eV. Of that relaxation, 0.38 eV is the correction for the cell's size, mostly for the ions' polarisation beyond it. The motion and its forces are only those within the cell. An atom moves by 1.5 Å or more, so that distance is too long if a like site lies nearer. By the forces that set off that motion, the phonons' mean energy is 60 meV, and so the Huang–Rhys factor is 40. That makes the band 0.89 eV wide at half its height in the cold, and 0.98 eV at 300 K. The two states' parabolas cross 0.32 eV up, which is the classical barrier to capture without light. Any error in HSE06's gap passes into these energies. This capture is at the level (0/−1), 4.14 eV above the valence-band top and 1.54 eV below the conduction-band bottom. That isn't among the levels above, since the state at a charge of 0 misses being stable by 0.04 eV where it comes nearest. In that state, with one unpaired electron and 82% of the atoms' spin on one W, it has 1 O at 0.99 Å. One pair of parabolas doesn't describe so long a move, so the phonons' energy, the Huang–Rhys factor and the barrier can't be trusted. The hole is taken from its band's edge, though by this method it first traps itself in this crystal, by 0.46 eV, which would lower the zero-phonon line by as much. In our tests in GaN, this method's emission peaks were 0.15 to 0.9 eV too low.", "H₂ is taken as no richer than at 1000 K and 1 bar, and all else is at 0 K. Steam and hydrogen's other gaseous compounds are counted only as solids at 0 K, so in a crystal that hydrogen reduces easily the true formation energy is higher. With the Fermi level less than 1.80 eV above the valence-band top its energy is below zero, so it would form until it had pushed the Fermi level back.", "The remaining notes are on the crystal's structure and ground state.", "The crystal's relaxation began in space group C2/c with 12 atoms in the primitive cell, and ended within 0.03 Å of the higher symmetry of space group I4_1/a.", "An estimate puts this formula's other structure higher. It rests on a stored DFT result in our DFT code's r²SCAN+rVV10, shifted by a fit to the scale of our DFT code's r²SCAN. Only the shift depends on a structure that a learned potential relaxed."]}, "run_times": {"this_property": ["Our DFT code, r²SCAN single point, 2 runs (12 atoms): 8 s (60 k-points) and 14 s (245 k-points) on 4 vCPUs (AMD EPYC).", "Our DFT code, HSE06 single point with band energies (12 atoms, 32 k-points, bands at 2 k-points): 32 s on 16 vCPUs (AMD EPYC).", "Our DFT code, r²SCAN single point with band energies (12 atoms, 128 k-points, bands at 4 k-points): 10 s on 4 vCPUs (AMD EPYC).", "Our DFT code, r²SCAN DFPT Γ-point phonons, permittivity and Born charges with their ground state (12 atoms, 60 k-points, 60-point k-mesh for the density and further k-points of its own for the field's response): 18 s on 16 vCPUs (AMD EPYC).", "pydefect, finite-size charge corrections, 13 runs: 2 to 3 s each on 4 vCPUs (AMD EPYC), summing to 29 s.", "Its runs, timed or not, include those on the perfect crystal, and any on an element, but not those behind its hull of competing phases."]}}